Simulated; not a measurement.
{"subject": "A step of wet etching: the Si–Si bond of Si(SiH₃)(OH)₂–SiH₃, attacked in water by HF₂⁻, with 1 further water molecule", "context": "The cluster is a free molecule that stands for one site of silicon, with no lattice to hold it. The etchant is met in buffered and dilute HF. Clusters and etchants are crossed systematically, so this needn't be a workable etch, and one step's rate isn't a film's etch rate.", "cluster_smiles": "O[Si:1](O)([SiH3])[SiH3:2]", "etchant_smiles": "[F-:3].F", "numbered_atoms": "1 is the centre, 2 leaves it, and 3 or an atom like it attacks. Protons on N, O, S and halogens are free to move, so the names are of the starting forms.", "total_charge": -1, "method": {"search": "A learned potential (OrbMol-v2), with a correction for the solvent that we fitted to DFT, searched at random for the complexes, intermediates and saddles, with protons passing directly or by way of the other molecules. It kept only paths on which the named etchant breaks the named bond, though a water may bind the centre too, and which leave the cluster's other bonds whole. So an attack by another of the molecules, on another bond or on a capping group may be faster. Most of that search ran on a quicker network that we taught to copy the potential, which then refined the lowest. All structures are closed shells, so no path by way of radicals, or of the solid's own electrons and holes, was searched.", "structures_and_vibrations": "B3LYP-D4 in PySCF, in a C-PCM continuum of water with SMD's radii (but at least 2 Å for metals), then converged the lowest candidates, followed each saddle downhill to both its ends by relaxations in short steps, and gave the vibrations, by differences of its forces. Its basis is def2-SVP on H to F, and def2-TZVP on heavier atoms without the main groups' f functions, with diffuse functions on N, chalcogens and halogens. Every structure, vibration and energy here is from DFT or beyond. ", "energies": "Final energies are single points by PySCF, in the def2-TZVPD basis with density fitting, in SMD's continuum of water at 25 °C, with SMD18's radii for Br and I and at least 2 Å for each metal. Elements past Kr have def2's scalar-relativistic core potentials, and there is no other relativity, no spin–orbit coupling and no counterpoise correction. The second continuum is C-PCM, with 1.2 times the van der Waals radii (1.32 Å for H, and at least 2.4 Å for metals) and no surface tensions. The values in a vacuum are on the same structures. There most ions with two or more negative charges don't bind their last electrons, which only the basis holds in. CCSD(T) is a composite estimate of its basis limit in a vacuum, with ωB97M-V's solvation energy added: Hartree–Fock in quadruple zeta, MP2's correlation extrapolated from triple and quadruple zeta (both by PySCF), and Psi4's DLPNO-CCSD(T) less its local MP2 in triple zeta, with its normal cut-offs, but for a tight one on pairs and looser ones on triples. The bases are jun-cc-pV(n+d)Z for H, B to F and Al to Cl, cc-pwCVnZ for the d block, and aug-cc-pwCVnZ less its highest diffuse shell for the heavier p block, with core potentials from Cu on. The d block's outer cores and the heavier p block's d shells are correlated, and other cores are frozen. On 14 small reactions of ours, the local approximation was 0.014 eV (0.6% of their mean size) from canonical CCSD(T) on average, and at most 0.04 eV (3%), and bound every complex a little too weakly.", "charges_and_bond_orders": "Charges, Wiberg's bond orders (both in intrinsic atomic orbitals) and frontier levels are ωB97M-V's in SMD. Atoms are numbered by their lines in that point's own structure, and angles are in degrees.", "free_energies": "A free energy adds to each method's energy the zero-point and thermal terms of a rigid rotor and harmonic oscillator, with Grimme's free-rotor entropy for soft modes, at 1 mol/L. Each state is the lowest arrangement that was found for it, with no symmetry number or entropy of conformers, so values are for one bond. Changes of conformer and of hydrogen bonds, the moves of protons away from an intermediate's centre or within the reactants' and products' complexes, and a metal's uptake of water are all taken to be fast.", "barriers_and_rates": "The barrier is the largest rise in free energy along the path, from the separate reactants, their complex, or any intermediate that is reached before that rise's top. B3LYP-D4, with estimated thermal terms, judges which minima off the path are so reached. But where such a minimum seemed deep enough to raise the barrier, and its way in lay within about 30 kJ/mol of that top, ωB97M-V at 25 °C settles it for all methods. Every method's barrier is along the path that is lowest by ωB97M-V, which needn't be its own lowest. Rates are Eyring's, with no tunnelling or recrossing. The continuum is that of pure water at 25 °C at every temperature, which is a rough stand-in for a hot or concentrated bath, and its own entropy is counted in the energy. Bringing molecules together costs a gas's entropy here, so a barrier from the separate reactants probably grows too fast with temperature, by roughly 15 kJ/mol in 100 K, and these rates give no reliable activation energy."}, "known_errors": "These calculations missed their check against measurements, in every method. On 31 measured rates of molecules in water, ωB97M-V's barriers are 13 kJ/mol (17%) off on average, which is over a hundredfold in rate. It orders 49 of 53 clearly different pairs of molecules' rates rightly, but its differences are about as far off as the measured ones are large. Against 19 etch rates of Si, Ge and their compounds, each taken as one site's barrier, it's 27 kJ/mol (30%) off, and orders only 16 of 21 clear pairs rightly, so it doesn't predict selectivities. Its 22 activation energies are 30 kJ/mol (51%) too low on average. No molecule tested an oxidation, fluoride's attack on Si, or any bond of Si or Ge but Si–O, and nothing tested HfO₂, ZrO₂, a low-k film or any III–V compound but AlN. For Si–Si and Si–H bonds, ωB97M-V's barriers are 4 kJ/mol (5%) off on average against five etch rates of silicon, in baths with no oxidant. The continuum alone hydrates a small ion too weakly, so with few waters the separate reactants lie too high, by tens of kJ/mol where there are none, and the levels above them are too low. The barrier can still be much higher, with so little water to carry a proton or hydrate the group that leaves. In our own tests, three new searches in place of the one, with an earlier and less thorough way of following them up, moved 102 barriers by 4 kJ/mol (6%) on average, 13 of them by over 10, and by at most 26. Converging and vibrating the structures again in a triple-zeta basis on every atom moved 21 smaller cases' barriers by 1.2 kJ/mol (1.4%) on average, and by at most 4. The forces leave out the grid's response. Adding it, on a finer grid, moved 34 structures' free energies by 0.3 kJ/mol on average (0.4% of a typical barrier), and by at most 3.", "separate_reactants": {"about": "The zero of every level is the cluster alone at 1 mol/L, and the etchant together with its waters at 1 mol/L, each in the continuum.", "cluster": {"centre": "Si2", "centre's_charge": 1.08, "centre's_neighbours": [{"atoms": "Si2–Si5", "group": "SiH₃, which leaves", "length_ang": 2.353, "bond_order": 0.93, "charge": 0.33}, {"atoms": "Si2–O1", "group": "OH", "length_ang": 1.664, "bond_order": 0.75, "charge": -0.91, "hydrogen_bonds_accepted": 0, "angle_from_the_leaving_atom": 111}, {"atoms": "Si2–O3", "group": "OH", "length_ang": 1.664, "bond_order": 0.75, "charge": -0.91, "hydrogen_bonds_accepted": 0, "angle_from_the_leaving_atom": 104}, {"atoms": "Si2–Si4", "group": "SiH₃", "length_ang": 2.353, "bond_order": 0.93, "charge": 0.33, "angle_from_the_leaving_atom": 115}], "highest_filled_eV": -9.265, "lowest_empty_eV": 0.773}, "etchant_with_its_waters": {"molecules": "HF₂⁻ + H₂O", "highest_filled_eV": -11.22, "imaginary_modes_counted_as_real_per_cm": ["16i"]}}, "mechanism": "associative: the centre takes a new group, and the bond breaks afterwards", "lowest_path_found": [{"point": "the reactants' complex", "molecules": "Si₃H₈O₂ + HF₂⁻ + H₂O", "free_energy_at_25_C_kJ_per_mol": {"ωB97M-V": 6.9, "PBE0-D3(BJ)": 3.4, "r²SCAN-D4": -1.7, "LC-ωPBE-D3(BJ)": 10.7, "CCSD(T)": 8.9, "ωB97M-V in C-PCM": 5.1}, "energy_without_thermal_terms_by_ωB97M-V_kJ_per_mol": -48.9, "centre": "Si2", "centre's_charge": 1.08, "centre's_neighbours": [{"atoms": "Si2–Si5", "group": "SiH₃, which leaves", "length_ang": 2.362, "bond_order": 0.91, "charge": 0.28}, {"atoms": "Si2–O1", "group": "OH", "length_ang": 1.655, "bond_order": 0.77, "charge": -0.94, "hydrogen_bonds_accepted": 0, "angle_from_the_leaving_atom": 109}, {"atoms": "Si2–O3", "group": "OH", "length_ang": 1.655, "bond_order": 0.77, "charge": -0.94, "hydrogen_bonds_accepted": 0, "angle_from_the_leaving_atom": 110}, {"atoms": "Si2–Si4", "group": "SiH₃", "length_ang": 2.349, "bond_order": 0.95, "charge": 0.34, "angle_from_the_leaving_atom": 113}]}, {"point": "saddle 1", "what": "Between the two ends of its descents, Si2–F6 forms.", "unstable_mode_per_cm": "30i", "that_mode_mostly_changes": ["Si2–F6"], "free_energy_at_25_C_kJ_per_mol": {"ωB97M-V": 40.3, "PBE0-D3(BJ)": 46.9, "r²SCAN-D4": 39.4, "LC-ωPBE-D3(BJ)": 48.2, "CCSD(T)": 47.5, "ωB97M-V in C-PCM": 41.2}, "energy_without_thermal_terms_by_ωB97M-V_kJ_per_mol": -16.3, "centre": "Si2", "centre's_charge": 1.11, "centre's_neighbours": [{"atoms": "Si2–Si5", "group": "SiH₃, which leaves", "length_ang": 2.34, "bond_order": 0.93, "charge": 0.34}, {"atoms": "Si2–O1", "group": "OH", "length_ang": 1.698, "bond_order": 0.68, "charge": -0.93, "hydrogen_bonds_accepted": 0, "angle_from_the_leaving_atom": 101}, {"atoms": "Si2–O3", "group": "OH", "length_ang": 1.681, "bond_order": 0.7, "charge": -0.92, "hydrogen_bonds_accepted": 0, "angle_from_the_leaving_atom": 116}, {"atoms": "Si2–Si4", "group": "SiH₃", "length_ang": 2.347, "bond_order": 0.91, "charge": 0.31, "angle_from_the_leaving_atom": 117}, {"atoms": "Si2–F6", "group": "F", "length_ang": 2.309, "bond_order": 0.16, "charge": -0.7, "hydrogen_bonds_accepted": 1, "angle_from_the_leaving_atom": 75}], "other_imaginary_modes_counted_as_real_per_cm": ["7i"]}, {"point": "intermediate 1", "what": "an adduct", "molecules": "Si₃H₈O₂F⁻ + HF + H₂O", "free_energy_at_25_C_kJ_per_mol": {"ωB97M-V": 22.3, "PBE0-D3(BJ)": 29.3, "r²SCAN-D4": 19.8, "LC-ωPBE-D3(BJ)": 31.6, "CCSD(T)": 28.2, "ωB97M-V in C-PCM": 22.4}, "energy_without_thermal_terms_by_ωB97M-V_kJ_per_mol": -38.8, "centre": "Si2", "centre's_charge": 1.14, "centre's_neighbours": [{"atoms": "Si2–Si5", "group": "SiH₃, which leaves", "length_ang": 2.357, "bond_order": 0.91, "charge": 0.3}, {"atoms": "Si2–O1", "group": "OH", "length_ang": 1.851, "bond_order": 0.47, "charge": -0.82, "hydrogen_bonds_accepted": 1, "angle_from_the_leaving_atom": 93}, {"atoms": "Si2–O3", "group": "OH", "length_ang": 1.703, "bond_order": 0.68, "charge": -0.88, "hydrogen_bonds_accepted": 1, "angle_from_the_leaving_atom": 118}, {"atoms": "Si2–Si4", "group": "SiH₃", "length_ang": 2.357, "bond_order": 0.91, "charge": 0.3, "angle_from_the_leaving_atom": 122}, {"atoms": "Si2–F6", "group": "F", "length_ang": 1.784, "bond_order": 0.42, "charge": -0.67, "hydrogen_bonds_accepted": 0, "angle_from_the_leaving_atom": 89}]}, {"point": "saddle 2", "what": "Between the two ends of its descents, Si2–Si5 breaks.", "unstable_mode_per_cm": "61i", "that_mode_mostly_changes": ["Si2–Si5"], "free_energy_at_25_C_kJ_per_mol": {"ωB97M-V": 51.7, "PBE0-D3(BJ)": 58.5, "r²SCAN-D4": 53.1, "LC-ωPBE-D3(BJ)": 77.1, "CCSD(T)": 57.2, "ωB97M-V in C-PCM": 47.8}, "energy_without_thermal_terms_by_ωB97M-V_kJ_per_mol": -7.4, "centre": "Si2", "centre's_charge": 1.52, "centre's_neighbours": [{"atoms": "Si2–Si5", "group": "SiH₃, which leaves", "length_ang": 3.31, "bond_order": 0.2, "charge": -0.23}, {"atoms": "Si2–O1", "group": "OH", "length_ang": 1.656, "bond_order": 0.71, "charge": -0.86, "hydrogen_bonds_accepted": 1, "angle_from_the_leaving_atom": 88}, {"atoms": "Si2–O3", "group": "OH", "length_ang": 1.654, "bond_order": 0.74, "charge": -0.91, "hydrogen_bonds_accepted": 0, "angle_from_the_leaving_atom": 79}, {"atoms": "Si2–Si4", "group": "SiH₃", "length_ang": 2.323, "bond_order": 0.92, "charge": 0.3, "angle_from_the_leaving_atom": 74}, {"atoms": "Si2–F6", "group": "F", "length_ang": 1.649, "bond_order": 0.56, "charge": -0.61, "hydrogen_bonds_accepted": 0, "angle_from_the_leaving_atom": 174}]}, {"point": "intermediate 2", "what": "an intermediate with the bond broken and a new group on the centre", "molecules": "Si₂H₅O₂F + SiH₃⁻ + HF + H₂O", "free_energy_at_25_C_kJ_per_mol": {"ωB97M-V": 30.2, "PBE0-D3(BJ)": 33.8, "r²SCAN-D4": 22.4, "LC-ωPBE-D3(BJ)": 53.5, "CCSD(T)": 36.1, "ωB97M-V in C-PCM": 29.5}, "energy_without_thermal_terms_by_ωB97M-V_kJ_per_mol": -21.3, "centre": "Si2", "centre's_charge": 1.6, "centre's_neighbours": [{"atoms": "Si2–Si5", "group": "SiH₃, which leaves", "length_ang": 4.236, "bond_order": 0, "charge": -0.26}, {"atoms": "Si2–O1", "group": "OH", "length_ang": 1.632, "bond_order": 0.78, "charge": -0.93, "hydrogen_bonds_accepted": 0, "angle_from_the_leaving_atom": 46}, {"atoms": "Si2–O3", "group": "OH", "length_ang": 1.637, "bond_order": 0.76, "charge": -0.93, "hydrogen_bonds_accepted": 0, "angle_from_the_leaving_atom": 120}, {"atoms": "Si2–Si4", "group": "SiH₃", "length_ang": 2.341, "bond_order": 0.9, "charge": 0.28, "angle_from_the_leaving_atom": 70}, {"atoms": "Si2–F7", "group": "F", "length_ang": 1.624, "bond_order": 0.61, "charge": -0.59, "hydrogen_bonds_accepted": 0, "angle_from_the_leaving_atom": 135}]}, {"point": "saddle 3", "what": "Between the two ends of its descents, H17 moves from F7 to O8 and H19 moves from O8 to Si5.", "unstable_mode_per_cm": "511i", "that_mode_mostly_changes": ["Si5–H19", "O8–H19", "O8–H17"], "free_energy_at_25_C_kJ_per_mol": {"ωB97M-V": 32.8, "PBE0-D3(BJ)": 37.5, "r²SCAN-D4": 21.7, "LC-ωPBE-D3(BJ)": 56.2, "CCSD(T)": 41.1, "ωB97M-V in C-PCM": 29.2}, "energy_without_thermal_terms_by_ωB97M-V_kJ_per_mol": -10.3, "centre": "Si2", "centre's_charge": 1.59, "centre's_neighbours": [{"atoms": "Si2–Si5", "group": "SiH₃, which leaves", "length_ang": 4.57, "bond_order": 0, "charge": -0.14}, {"atoms": "Si2–O1", "group": "OH", "length_ang": 1.632, "bond_order": 0.78, "charge": -0.93, "hydrogen_bonds_accepted": 0, "angle_from_the_leaving_atom": 74}, {"atoms": "Si2–O3", "group": "OH", "length_ang": 1.631, "bond_order": 0.79, "charge": -0.93, "hydrogen_bonds_accepted": 0, "angle_from_the_leaving_atom": 73}, {"atoms": "Si2–Si4", "group": "SiH₃", "length_ang": 2.335, "bond_order": 0.91, "charge": 0.31, "angle_from_the_leaving_atom": 74}, {"atoms": "Si2–F6", "group": "F", "length_ang": 1.629, "bond_order": 0.59, "charge": -0.6, "hydrogen_bonds_accepted": 0, "angle_from_the_leaving_atom": 177}], "other_changing_bonds": [{"atoms": "Si5–H19", "length_ang": 1.988, "bond_order": 0.4}, {"atoms": "F7–H17", "length_ang": 1.065, "bond_order": 0.48}, {"atoms": "O8–H17", "length_ang": 1.314, "bond_order": 0.34}, {"atoms": "O8–H19", "length_ang": 1.125, "bond_order": 0.51}]}, {"point": "the products' complex", "molecules": "Si₂H₅O₂F + SiH₄ + F⁻ + H₂O", "free_energy_at_25_C_kJ_per_mol": {"ωB97M-V": -107.2, "PBE0-D3(BJ)": -85.8, "r²SCAN-D4": -105.7, "LC-ωPBE-D3(BJ)": -89.5, "CCSD(T)": -101.6, "ωB97M-V in C-PCM": -108.1}, "energy_without_thermal_terms_by_ωB97M-V_kJ_per_mol": -160.3, "centre": "Si2", "centre's_charge": 1.57, "centre's_neighbours": [{"atoms": "Si2–Si5", "group": "SiH₄, which leaves", "length_ang": 4.122, "bond_order": 0, "charge": 0.57}, {"atoms": "Si2–O1", "group": "OH", "length_ang": 1.631, "bond_order": 0.79, "charge": -0.94, "hydrogen_bonds_accepted": 0}, {"atoms": "Si2–O3", "group": "OH", "length_ang": 1.616, "bond_order": 0.84, "charge": -0.97, "hydrogen_bonds_accepted": 0}, {"atoms": "Si2–Si4", "group": "SiH₃", "length_ang": 2.338, "bond_order": 0.92, "charge": 0.3}, {"atoms": "Si2–F6", "group": "F", "length_ang": 1.641, "bond_order": 0.58, "charge": -0.6, "hydrogen_bonds_accepted": 0}]}], "barrier": {"at_25_C_kJ_per_mol": {"ωB97M-V": 51.7, "PBE0-D3(BJ)": 58.5, "r²SCAN-D4": 54.8, "LC-ωPBE-D3(BJ)": 77.1, "CCSD(T)": 57.2, "ωB97M-V in C-PCM": 47.8}, "range_over_the_methods_kJ_per_mol": 29.3, "that_range_as_percent_of_ωB97M-V's_barrier": 57, "by_ωB97M-V_it_runs": "from the separate reactants to saddle 2", "its_parts_by_ωB97M-V_kJ_per_mol": {"energy_in_a_vacuum": -102.0, "the_continuum": 94.5, "zero_point_energy": 8.6, "thermal_enthalpy": -0.8, "minus_T_times_entropy": 51.3}, "the_same_rise_by_the_structures'_B3LYP-D4_kJ_per_mol": 74.9}, "rates": [{"celsius": 25, "barrier_by_ωB97M-V_kJ_per_mol": 51.7, "log10_of_the_rate_per_second_with_1_mol_per_L_of_etchant": {"ωB97M-V": 3.7, "PBE0-D3(BJ)": 2.5, "r²SCAN-D4": 3.2, "LC-ωPBE-D3(BJ)": -0.7, "CCSD(T)": 2.8, "ωB97M-V in C-PCM": 4.4}, "log10_of_the_dilute_rate_constant_from_the_separate_reactants_by_ωB97M-V_L_per_mol_s": 3.7}, {"celsius": 80, "barrier_by_ωB97M-V_kJ_per_mol": 61.3, "log10_of_the_rate_per_second_with_1_mol_per_L_of_etchant": {"ωB97M-V": 3.8, "PBE0-D3(BJ)": 2.8, "r²SCAN-D4": 3.6, "LC-ωPBE-D3(BJ)": 0.1, "CCSD(T)": 3.0, "ωB97M-V in C-PCM": 4.4}}], "net_reaction": {"about": "That bond's reaction with the neutral reagent, between separate molecules in the continuum with no explicit water, each at 1 mol/L but for water, which is pure. Against eight measured equilibria, ωB97M-V's net reactions are 28 kJ/mol (109%) too favourable for the four in which HF replaces a borate's OH, and 6 (47%) off on average for the rest. Against the NBS tables (Wagman et al., J. Phys. Chem. Ref. Data 11, Suppl. 2, 1982), ωB97M-V in SMD hydrates a lone HF 14 kJ/mol (43%) too weakly, and a water 4 kJ/mol (16%) too strongly, which by itself makes the side with HF too high.", "smiles": "F + O[Si](O)([SiH3])[SiH3] >> O[Si](O)(F)[SiH3] + [SiH4]", "free_energy_at_25_C_kJ_per_mol": {"ωB97M-V": -163.4, "PBE0-D3(BJ)": -140.1, "r²SCAN-D4": -158.7, "LC-ωPBE-D3(BJ)": -147.7, "CCSD(T)": -158.3, "ωB97M-V in C-PCM": -165.0}, "energy_without_thermal_terms_by_ωB97M-V_kJ_per_mol": -156.4}, "starts_in_the_search": 9019, "doubts": ["Some of these results are doubtful; see the notes after them."], "series": ["Si–SiH₃, with OH or SiH₃ on the centre, in which what changes is the number of SiH₃ groups on the centre", "Si(SiH₃)–SiH₃, with H or OH on the centre, in which what changes is the number of OH groups on the centre", "Si(SiH₃)–SiH₃, with OH or F on the centre, in which what changes is the number of F groups on the centre", "M(OH)₂ with two M′H₃ groups, one of which leaves, in which what changes is the elements M and M′", "Si(SiH₃)(OH)₂–SiH₃ with each etchant"], "structures_ang": {"the separate cluster": ["O -1.272 -1.494 0.429", "Si -0.250 -0.180 0.429", "O -0.117 0.490 1.946", "Si -1.259 1.321 -1.077", "Si 1.951 -0.820 -0.104", "H -1.014 -2.288 0.924", "H -0.899 0.903 2.347", "H -2.605 1.724 -0.587", "H -0.422 2.542 -1.217", "H -1.409 0.693 -2.417", "H 2.867 0.349 -0.034", "H 1.998 -1.378 -1.482", "H 2.433 -1.861 0.844"], "the reactants' complex": ["O -0.621 -1.254 0.861", "Si 0.336 0.094 0.914", "O 1.848 -0.177 0.298", "Si 0.648 0.599 3.187", "Si -0.707 1.838 -0.290", "F 2.008 -0.326 -2.299", "F 0.139 -1.206 -3.271", "O -1.781 -1.728 -1.512", "H -1.066 -1.472 -0.004", "H 1.939 -0.234 -0.691", "H 1.288 -0.538 3.906", "H 1.517 1.796 3.343", "H -0.656 0.888 3.843", "H -2.055 2.131 0.271", "H 0.099 3.088 -0.211", "H -0.873 1.490 -1.727", "H 1.059 -0.770 -2.796", "H -1.083 -1.564 -2.194", "H -2.039 -2.655 -1.629"], "saddle 1": ["O -1.847 0.874 2.422", "Si -1.076 0.336 1.008", "O -1.522 -1.284 1.025", "Si 1.221 0.672 1.350", "Si -2.124 1.662 -0.611", "F -0.140 -0.335 -0.993", "F 3.098 -1.434 -3.202", "O 1.552 -2.110 -1.459", "H -1.533 0.500 3.260", "H -1.170 -1.740 0.243", "H 2.000 -0.583 1.155", "H 1.766 1.691 0.410", "H 1.540 1.158 2.728", "H -3.144 2.591 -0.036", "H -2.833 0.828 -1.620", "H -1.140 2.515 -1.332", "H 2.459 -1.705 -2.464", "H 0.867 -1.380 -1.258", "H 2.027 -2.256 -0.626"], "intermediate 1": ["O -0.485 1.184 0.465", "Si 0.137 -0.141 -0.670", "O 1.730 0.185 -0.164", "Si -1.140 -1.781 0.443", "Si -0.672 0.973 -2.584", "F 0.728 -1.459 -1.716", "F -0.459 1.019 2.827", "O 2.086 -0.093 2.610", "H -0.171 2.078 0.252", "H 2.380 -0.367 -0.626", "H -2.036 -1.298 1.530", "H -2.007 -2.495 -0.539", "H -0.246 -2.815 1.040", "H -1.974 0.381 -3.011", "H 0.252 0.848 -3.748", "H -0.919 2.430 -2.375", "H -0.480 1.091 1.753", "H 1.220 0.271 2.880", "H 2.056 -0.011 1.632"], "saddle 2": ["O 0.360 -1.468 0.556", "Si -0.483 -0.294 1.365", "O -2.127 -0.457 1.315", "Si 0.482 1.819 1.387", "Si -1.172 1.080 -1.566", "F -0.269 -0.879 2.892", "F 1.352 -3.513 1.533", "O 1.304 -1.367 -1.909", "H 0.680 -1.372 -0.389", "H -2.496 -0.112 0.484", "H 1.413 1.971 0.241", "H -0.571 2.862 1.321", "H 1.272 2.063 2.636", "H -0.215 0.709 -2.703", "H -2.464 0.800 -2.328", "H -1.129 2.585 -1.784", "H 2.248 -1.140 -1.895", "H 0.866 -0.594 -2.317", "H 0.948 -2.694 1.160"], "intermediate 2": ["O -1.451 -0.247 -0.983", "Si -0.760 1.179 -1.374", "O -1.233 2.407 -0.401", "Si 1.567 1.060 -1.606", "Si 0.693 -2.407 0.350", "F -0.731 1.883 2.183", "F -1.419 1.592 -2.800", "O -1.074 -0.481 2.419", "H -0.897 -0.891 -0.444", "H -1.069 2.306 0.565", "H 1.951 0.032 -2.604", "H 2.176 0.722 -0.294", "H 2.086 2.381 -2.050", "H 1.907 -2.381 1.265", "H 1.424 -2.455 -0.982", "H 0.348 -3.883 0.472", "H -2.019 -0.687 2.322", "H -0.618 -0.996 1.681", "H -0.882 0.863 2.282"], "saddle 3": ["O 0.965 0.496 1.735", "Si -0.164 -0.679 1.831", "O 0.124 -1.919 0.811", "Si -2.363 0.069 1.584", "Si -0.419 1.022 -2.403", "F -0.025 -1.232 3.356", "F 2.430 -1.859 -0.586", "O 2.136 0.493 -0.710", "H 1.446 0.630 0.879", "H 0.985 -2.005 0.337", "H -2.531 0.684 0.244", "H -3.313 -1.066 1.720", "H -2.673 1.083 2.625", "H -1.423 -0.117 -2.446", "H -1.350 2.149 -1.994", "H -0.325 1.316 -3.891", "H 2.364 -0.802 -0.693", "H 2.885 1.019 -1.035", "H 1.249 0.719 -1.364"], "the products' complex": ["O 1.289 0.395 0.575", "Si 1.009 -1.211 0.520", "O -0.386 -1.660 1.199", "Si 1.221 -2.021 -1.663", "Si -1.161 1.583 -1.597", "F 2.223 -1.920 1.365", "F -1.597 -0.213 2.758", "O -0.150 1.827 2.289", "H 0.779 0.979 1.213", "H -0.908 -1.056 1.870", "H 2.416 -1.431 -2.324", "H 0.019 -1.681 -2.467", "H 1.375 -3.500 -1.649", "H 0.105 1.311 -2.318", "H -2.199 1.995 -2.576", "H -0.957 2.677 -0.616", "H -0.794 1.086 2.517", "H -1.614 0.359 -0.895", "H -0.670 2.481 1.799"]}, "notes_on_the_results": {"doubts": ["For saddle 1: the surface is so flat that the vibrations don't confirm it as a saddle."]}, "run_times": ["search by a learned potential (OrbMol-v2) plus a model of solvation, 2 runs (13 to 19 atoms): 25 to 819 s each on 16 vCPUs (AMD EPYC, Intel Xeon).", "convergence of saddles, with the descents to their ends, by B3LYP-D4 in C-PCM water, in PySCF, 4 runs (19 atoms): 412 to 649 s each on 8 vCPUs (AMD EPYC, Intel Xeon).", "relaxation of the lowest candidates by B3LYP-D4 in C-PCM water, in PySCF, 4 runs (19 atoms): 220 to 250 s each on 8 vCPUs (AMD EPYC, Intel Xeon).", "vibrations by B3LYP-D4 in C-PCM water, in PySCF, 8 runs (19 atoms): 227 to 393 s each on 16 vCPUs (AMD EPYC, Intel Xeon).", "def2-TZVPD single points in PySCF, in four functionals in SMD water, and in ωB97M-V also in C-PCM and a vacuum, 14 runs (2 to 19 atoms): 11 to 411 s each on 4 vCPUs (AMD EPYC, Intel Xeon).", "relaxation of the lowest candidates by B3LYP-D4 in C-PCM water, in PySCF, 5 runs (2 to 13 atoms): 12 to 106 s each on 4 vCPUs (AMD EPYC).", "vibrations by B3LYP-D4 in C-PCM water, in PySCF, 5 runs (2 to 13 atoms): 7 to 368 s each on 4 vCPUs (AMD EPYC).", "search by a learned potential (OrbMol-v2) plus a model of solvation, 4 runs (2 to 10 atoms): 11 to 308 s each on 4 vCPUs (AMD EPYC)."]}